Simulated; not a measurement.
{"formula": "FeNiSb6", "space_group": "C2/m", "property": "magnetic ground state among collinear orders", "method": {"name": "r²SCAN", "program": "dft", "known_error": "On metals of V to Ni other than oxides and halides in our tests, it told rightly whether a magnet has a net moment or is an antiferromagnet in 82 of 96, made strong magnets' net moments 14% too large on average, and gave moments to 13 of 22 that have no magnetic order. Its competing phases and elements may have used any of our builds. Put on one zero, their energies agreed within 0.13 meV per atom in nine of ten, but about one magnetic run in fifty ended in another state."}, "notes": ["The values leave out spin–orbit coupling."], "caution": "Some of these results are doubtful; see the notes after them.", "structure": {"cell": {"a": 12.836, "b": 9.1, "c": 9.095, "beta": 134.85}, "sites": [["Fe", "4e", 0.25, 0.25, 0], ["Ni", "4f", 0.25, 0.25, 0.5], ["Sb", "4i", 0.1595, 0, 0.5027], ["Sb", "4i", 0.1725, 0, 0.8323], ["Sb", "8j", 0.0038, 0.3416, 0.6689], ["Sb", "8j", 0.1581, 0.1651, 0.1549]], "relaxed_in": "r²SCAN", "starting_structure": "a calculated one from the Materials Project"}, "values": {"magnetic_order": "none", "kind_of_order_is_decided_in_this_method": true, "net_moment_μB_per_formula_unit": 0.0}, "ground_state": {"method": "r²SCAN", "program": "dft", "energy_above_hull_meV_per_atom": 0}, "notes_on_the_results": {"notes": ["No lower state came from starting with parallel or opposed spins.", "The ground state's bands, in r²SCAN, touch or overlap only slightly, and that functional can close a real gap."]}}